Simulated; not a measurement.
{"formula": "CaMnOS", "space_group": "Cmc2_1", "property": "band gap", "method": {"name": "HSE06, without phonons or spin–orbit coupling", "program": "dft", "known_error": "In our tests on 44 magnetic insulators of 3d metals, HSE06 missed the measured gap, mostly an edge of absorption, by 0.7 eV on average, and was usually too wide."}, "notes": ["Whether the gap is direct is judged in the zone of the magnetic cell, which is twice as large as the crystal's primitive cell and folds its bands.", "Excitations within a partly filled d shell can absorb light far below this gap.", "The remaining notes are on the crystal's structure and ground state.", "r²SCAN can choose the wrong magnetic order, or give one to a crystal that really has none."], "structure": {"cell": {"a": 3.765, "b": 13.369, "c": 5.754}, "sites": [["Ca", "4a", 0, 0.1643, 0], ["Mn", "4a", 0, 0.4408, 0.0922], ["O", "4a", 0, 0.429, 0.4382], ["S", "4a", 0, 0.1675, 0.4936]], "relaxed_in": "r²SCAN", "starting_structure": "a calculated one from the Open Quantum Materials Database"}, "values": {"band_gap_eV": 3.74, "gap_type": "indirect", "least_direct_gap_eV": 3.8}, "ground_state": {"method": "r²SCAN", "program": "dft", "energy_above_hull_meV_per_atom": 0, "band_gap_eV": 2.62, "magnetic_order": "antiferromagnetic"}, "run_times": {"this_property": ["HSE06 single point with band energies (16 atoms, 24 k-points, bands at 5 k-points, spin-polarised): 37 s on 16 vCPUs (AMD EPYC)."]}}